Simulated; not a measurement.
{"formula": "Be2PN3", "space_group": "Cmc2_1", "property": "point defect", "of": {"defect": "Ga on Be's site"}, "method": {"name": "HSE06 supercell at one k-point, with the atoms held where r²SCAN left them after a search in PBEsol, and corrected for its size", "program": "VASP 6.6.1, with our DFT code for the band gap and the permittivities, and pydefect 0.10.1 for the correction"}, "notes": ["Charges from +1 to −1 were calculated, in a supercell of 96 atoms whose images lie 9.7 Å apart. There, at one mean-value k-point, away from Γ, VASP relaxed nine defect structures with PBEsol, and then, with r²SCAN, the best at each charge that the defect held. A relaxation stops, often at its first step in the second functional, once it is predicted to gain under 4 meV more in the first or 8 meV in the second, and that gain is counted. One that runs out of steps may have up to 50 meV left. The size correction (after Kumagai and Oba) uses a static permittivity of 8.3 to 9.4 by axis.", "Only the nearest neighbours are listed, so longer bonds may be left out.", "The remaining notes are on the crystal's structure and ground state.", "The gap in r²SCAN is typically 20 to 30% too narrow, by our tests."], "caution": "Some of these results are doubtful; see the notes after them.", "structure": {"cell": {"a": 8.428, "b": 4.873, "c": 4.564}, "sites": [["Be", "8b", 0.1714, 0.1613, 0], ["P", "4a", 0, 0.3236, 0.484], ["N", "4a", 0, 0.3509, 0.8554], ["N", "8b", 0.16, 0.1733, 0.3794]], "relaxed_in": "r²SCAN", "starting_structure": "a calculated one, made by putting other elements into a structure from the Materials Project or the Crystallography Open Database and relaxing it with the learned potential PET-OMat"}, "values": {"host_band_gap_eV": 6.33, "stable_charges": null, "transition_levels": [{"charges": "+1/-1", "above_valence_band_eV": null, "below_conduction_band_eV": null}]}, "ground_state": {"method": "r²SCAN", "program": "our DFT code", "energy_above_hull_meV_per_atom": 0, "magnetic_order": "none"}, "notes_on_the_results": {"notes": ["VASP then ran HSE06 on two of the defect's structures and on the perfect cell, with the atoms held. Those are the states that were stable in r²SCAN or might become so, and the hybrid hasn't tested any other charge. The valence-band top is the perfect cell's highest level, moved by r²SCAN's step from its k-point to the true top, and the gap of 6.3 eV is HSE06's by our DFT code.", "As the Fermi level rises through the gap, the defect's charge seems to go from +1 to −1. (+1/−1) isn't settled: at a charge of 0, the search for a trapped electron found only one that has at most a quarter of its orbital on any one atom, and whose depth this method can't give. Such a carrier can still be a small polaron that one atom shares with its neighbours. By r²SCAN or r²SCAN+rVV10, with the self-interaction taken out, most that we examined had over two thirds of their orbital on seven atoms. Whatever that state's energy, the charges +1 and −1 cross 5.49 eV above the valence-band top and 0.84 eV below the conduction-band bottom, so the donor level is at least that deep. The charge of −1 may not be stable at all, since the state at a charge of 0 may lie lower.", "Counting from the valence-band top, the study from r²SCAN's energies, in the same gap, has (+1/−1) unsettled at 5.51 eV. Not all of that study's levels are settled.", "At a charge of +1, it has 4 N at 1.86 to 1.93 Å, where Be had 4 N at 1.72 to 1.84 Å. At a charge of −1, it has 4 N at 1.93 to 1.99 Å and 1 P at 2.23 Å, where Be had 4 N at 1.72 to 1.84 Å.", "HSE06 often makes so wide a gap too narrow, by a few tenths of an eV or, in the widest, by over 2 eV, so levels may lie further from one edge or both than is given, and one just inside the true gap may be missed."], "on_the_method": {"known_error": "Twenty donors' levels were 0.13 eV from measured ones on average, but the eight deeper than 0.1 eV were 0.3 off and the worst 1.2."}}, "run_times": {"this_property": ["Our DFT code, r²SCAN single point (12 atoms, 90 k-points): 3 s on 4 vCPUs (AMD EPYC 9R45).", "Our DFT code, HSE06 single point with band energies (12 atoms, 64 k-points, bands at 4 k-points): 15 s on 16 vCPUs (AMD EPYC).", "Our DFT code, r²SCAN single point with band energies (12 atoms, 216 k-points, bands at 4 k-points): 4 s on 4 vCPUs (AMD EPYC 9R45).", "Our DFT code, r²SCAN DFPT Γ-point phonons, permittivity and Born charges with their ground state (12 atoms, 90 k-points, further k-points of its own for the field's response): 14 s on 16 vCPUs (AMD EPYC).", "pydefect, finite-size charge corrections, 16 runs: 2 to 3 s each on 4 vCPUs, summing to 33 s.", "Its runs, timed or not, include those on the perfect crystal, and the semilocal search for the defect's structures."]}}